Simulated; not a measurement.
{"formula": "TcP3", "space_group": "Pnma", "property": "band gap's change with temperature", "method": {"name": "the non-adiabatic theory of Allen, Heine and Cardona, with r²SCAN's electrons and harmonic phonons from displaced atoms in a supercell, and a learned potential's thermal expansion", "program": "VASP 6.6.1, with our DFT code for the Born charges, the electronic permittivity and the expansion's effect on the gap; UPET 0.3.1 for the learned potentials; phonopy 4.13.0 to test the phonons; and our own scripts for the force constants, the longest polar waves, Fröhlich's estimate and the expansion", "known_error": "In our tests on tetrahedral group IV, III–V and II–VI semiconductors, 12 slopes near 300 K were typically 12% off measurement, mostly too gentle, and 15 zero-point shifts 40% off (most against the values in Miglio et al., arXiv:2011.12765), mostly too large in size, but other crystals may err far more: in LiH the method missed nearly all of the gap's measured fall from 0 to 300 K."}, "notes": ["Each shift, and each change of the cell, is from the static crystal, whose atoms are at rest. A band edge's shift is positive upward in energy. The edges' wave vectors are the ground state's, and a real or warm crystal may order its valleys otherwise. Excitons, spin–orbit coupling and the phonons' anharmonicity are left out.", "The thermal expansion is by the quasi-harmonic approximation to first order, in the learned potential PET-OMAD, on a structure that the potential relaxed and DFT didn't. Its strains are put on the cell that is given, and DFT gives their effect on the gap.", "Such potentials' expansions are typically 10 to 20% off measurement, and sometimes far more, and they often err on which axis expands more.", "The phonons were calculated in one supercell, of 96 atoms and with one wave vector for its electrons, and interpolated to a mesh of 6×24×14, with a correction for longer polar waves.", "Fröhlich's binding, αħω, is what the field of the polar phonons alone would give a carrier at its band edge, and is only for comparison. Its mass is the square of the mean of √m over directions and over the edge's bands, a polar phonon's energy from the edge.", "A band edge's k is in the reciprocal vectors of the cell that is given.", "The gap at 300 K is the ground state's gap plus the shift, so it has that gap's error."], "caution": "Some of these results are doubtful; see the notes after them.", "values": {"slope_at_300_K_meV_per_K": -0.23, "zero_point_shift_meV": -62, "shift_at_300_K_meV": -103, "change_from_0_to_300_K_meV": -41, "band_gap_at_300_K_in_r²SCAN_eV": 0.41, "by_vibrations_at_a_fixed_lattice": {"slope_at_300_K_meV_per_K": -0.25, "zero_point_shift_meV": -66, "shift_at_300_K_meV": -108}, "by_thermal_expansion": {"slope_at_300_K_meV_per_K": 0.01, "zero_point_shift_meV": 3, "shift_at_300_K_meV": 5}, "valence_edge_at_a_fixed_lattice": {"at": "Γ", "slope_at_300_K_meV_per_K": 0.05, "zero_point_shift_meV": 16, "shift_at_300_K_meV": 25}, "conduction_edge_at_a_fixed_lattice": {"at": "a point near k = (0, 0.08, 0)", "slope_at_300_K_meV_per_K": -0.19, "zero_point_shift_meV": -49, "shift_at_300_K_meV": -83}, "frohlich_coupling": {"hole": 0.36, "electron": 0.34}, "frohlich_binding_meV": {"hole": 16, "electron": 15}, "frohlich_mass_m_e": {"hole": 0.86, "electron": 0.84}, "mean_electronic_permittivity": 18.7, "mean_static_permittivity": 30.4, "mean_polar_phonon_meV": 43, "mean_phonon_meV": 39, "rms_displacement_along_one_axis_pm": {"P": {"0 K": 4.3, "300 K": 6.0}, "Tc": {"0 K": 3.0, "300 K": 4.9}}, "volume_change_in_a_learned_potential_percent": {"0 K": 0.28, "300 K": 0.32}, "axes_change_at_300_K_in_a_learned_potential_percent": {"a": 0.08, "b": -0.09, "c": 0.33}}, "structure": {"cell": {"a": 15.386, "b": 3.118, "c": 5.14}, "sites": [["Tc", "4c", 0.1504, 0.25, 0.1501], ["P", "4c", 0.0127, 0.25, 0.3531], ["P", "4c", 0.2934, 0.25, 0.9788], ["P", "4c", 0.3817, 0.25, 0.322]], "relaxed_in": "r²SCAN", "starting_structure": "a calculated one from the Materials Project"}, "ground_state": {"method": "r²SCAN", "program": "our DFT code", "energy_above_hull_meV_per_atom": 0, "band_gap_eV": 0.51, "magnetic_order": "none"}, "notes_on_the_results": {"notes": ["A second learned potential, PET-MAD, gives its own expansion, likewise of a structure that it relaxed, which moves the gap by +1 meV at 0 K and 0 meV at 300 K, with a slope of −0.001 meV/K.", "Halving that mesh moves the shifts at 0 and 300 K by 4 and 1 meV, and the slope by 0.02 meV/K.", "Another valley lies close to the conduction edge, and may shift differently.", "In VASP's runs for the vibrations, the gap between the wave vectors of the ground state's edges is 0.50 eV before any shift.", "The remaining notes are on the crystal's structure and ground state.", "Learned potentials relaxed some other structures of this formula and put them higher, and DFT didn't calculate them, so one may still be lower.", "At its size, the gap in r²SCAN is typically 20 to 40% too narrow, by our tests, and can be under half the real one."]}, "run_times": {"this_property": ["Our DFT code, r²SCAN DFPT permittivity and Born charges with their ground state (16 atoms, 144 k-points, 486-point k-mesh for the density and further k-points of its own for the field's response): 88 s on 16 vCPUs (AMD EPYC).", "The learned potential PET-OMAD, relaxation, and quasi-harmonic phonons in supercells (16-atom unit cell): 5.3 min on 4 vCPUs (Intel Xeon).", "Our DFT code, r²SCAN single point, 7 runs (16 atoms, 144 k-points): 36 to 37 s each on 4 vCPUs (Intel Xeon), summing to 4.2 min.", "Our DFT code, r²SCAN single point with band energies, 7 runs (16 atoms, 100 k-points): from 8 s (bands at 59 k-points) to 14 s (bands at 58 k-points) on 16 vCPUs (Intel Xeon), summing to 75 s.", "Our DFT code, r²SCAN single point with band energies, 4 runs (16 atoms, 100 k-points): from 9 s to 15 s (both of those: bands at 1 k-point) on 4 vCPUs (Intel Xeon), summing to 47 s.", "The learned potential PET-MAD, relaxation, and quasi-harmonic phonons in supercells (16-atom unit cell): 4.5 min on 4 vCPUs (Intel Xeon)."]}}